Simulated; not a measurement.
{"formula": "CuZn2IrO6", "space_group": "P2_1/c", "property": "surface energy and band edges", "of": {"face": "(0 0 1)", "termination": "Zn, with O at 0.39 Å beneath it as cut"}, "method": {"name": "r²SCAN on a slab, with HSE06 for the band edges that are marked so", "program": "dft", "known_error": "Magnets with a gap are untested, and on ten faces of other crystals ionisation energies were on average 0.8 eV too low in r²SCAN and 0.4 eV off in HSE06, and up to 1.7 and 1.1 too low."}, "notes": ["The slab was started in the crystal's magnetic order, and no other was tried at the face.", "The moments are sizes, for each element's outermost atoms, however deep those lie. Each is within a sphere whose radius is about 0.4 of its atom's shortest bond, so a change in that bond at the face changes the value by that alone.", "The cut breaks 16.6 Zn–O (2.02 Å) bonds per nm², besides 8.3 Zn–O (2.58 Å) contacts, for the two new faces together.", "The slab's atoms weren't shaken in DFT, so any distortion that orders the orbitals at the face may have been missed. In our tests with a U on six faces whose ions have a choice of orbitals, shaking lowered two surface energies, by 12 and 23%.", "The slab is bare and stoichiometric. A learned potential (PET-OMat) chose its cut and starting positions, from which r²SCAN relaxed it, with its middle held. A reconstruction may have been missed.", "The remaining notes are on the crystal's structure and ground state.", "r²SCAN binds monovalent Cu in oxides too weakly against divalent Cu and the metal, by about 0.1 eV for each Cu atom in our test against measurement. So it makes Cu₂O unstable against CuO and Cu, though the real one is stable.", "The ground state's band edges weren't searched for again with spin–orbit coupling, so its gap with that may be too wide. The ground state's two gaps alone don't show whether spin–orbit coupling has inverted the bands.", "The magnetic orders were compared without spin–orbit coupling, which is strong on Ir, and can change which is lowest.", "r²SCAN can choose the wrong magnetic order, or give one to a crystal that really has none."], "caution": "Some of these results are doubtful; see the notes after them.", "values": {"surface_energy_J_per_m2": 1.21, "ionisation_energy_eV": 5.29, "electron_affinity_eV": 5.1, "ionisation_energy_hse06_eV": 6.0, "electron_affinity_hse06_eV": 4.76, "gap_at_face_eV": 0.19, "tensile_surface_stress_averaged_over_directions_N_per_m": -1.5, "outer_atoms_move_out_from_slab_middle_A": {"Zn": -0.47}, "moment_within_spheres_of_topmost_atoms_μB": {"Ir": 0.72}, "their_moment_within_spheres_in_the_crystal_μB": {"Ir": 0.72}}, "structure": {"cell": {"a": 4.85, "b": 4.964, "c": 10.036, "beta": 120.01}, "sites": [["Cu", "2a", 0, 0, 0], ["Zn", "4e", 0.2643, 0.0432, 0.7375], ["Ir", "2d", 0.5, 0, 0.5], ["O", "4e", 0.1508, 0.1126, 0.3074], ["O", "4e", 0.2403, 0.6968, 0.0614], ["O", "4e", 0.3946, 0.2005, 0.1056]], "relaxed_in": "r²SCAN", "starting_structure": "a calculated one from the Alexandria database", "slab": {"atoms": 120, "thickness_A": 26.1, "surface_cell": {"a": 4.85, "b": 9.93, "gamma": 90.0}}}, "ground_state": {"method": "r²SCAN", "program": "dft", "energy_above_hull_meV_per_atom": 66, "magnetic_order": "antiferromagnetic"}, "notes_on_the_results": {"notes": ["The values leave out spin–orbit coupling, which takes the crystal's gap from 0.19 to 0.12 eV, and can move both band edges. If it inverts the bands, the real face may have states that cross the gap.", "The remaining notes are on the crystal's structure and ground state.", "Without a U, the gap in r²SCAN of a compound with moments on an open d shell can be several times too narrow."]}, "run_times": {"this_property": ["The learned potential PET-OMat, first guess at the structure, which DFT may not use (40 atoms): 15 s on 4 vCPUs (AMD EPYC).", "The learned potential PET-OMat, screening and relaxations of candidate slabs, 4 runs: from 90 s (at most 96 atoms, 1 face) to 18 min (at most 200 atoms, 11 faces) on 16 vCPUs (AMD EPYC), summing to 25 min.", "r²SCAN relaxation in a fixed cell, 5 runs (spin-polarised, cell with vacuum): from 1.7 min (80 atoms, 15 k-points, 6 steps) to 11 min (120 atoms, 9 k-points, 7 steps) on 16 vCPUs, summing to 23 min.", "r²SCAN relaxation in a fixed cell, 2 runs (spin-polarised, cell with vacuum): 14 min (120 atoms, 40 k-points, 4 steps) and 28 min (200 atoms, 9 k-points, 9 steps) on 32 vCPUs (Intel Xeon).", "r²SCAN single point, 11 runs (spin-polarised): from 40 s (80 atoms, 8 k-points, cell with vacuum) to 23 min (200 atoms, 9 k-points, cell with vacuum) on 16 vCPUs, summing to 60 min.", "r²SCAN single point (120 atoms, 84 k-points, spin-polarised, cell with vacuum): 24 min on 32 vCPUs (Intel Xeon).", "r²SCAN single point with band energies, 4 runs (spin-polarised): from 14 s (40 atoms, 20 k-points, bands at 1 k-point) to 15 min (200 atoms, 9 k-points, bands at 14 k-points, cell with vacuum) on 16 vCPUs, summing to 21 min.", "r²SCAN single point with band energies (120 atoms, 84 k-points, bands at 29 k-points, spin-polarised, cell with vacuum): 17 min on 32 vCPUs (Intel Xeon).", "HSE06 single point with band energies (40 atoms, 20 k-points, bands at 4 k-points, spin-polarised): 2.5 min on 32 vCPUs (Intel Xeon).", "HSE06 single point, 2 runs (spin-polarised, cell with vacuum): 34 min (80 atoms, 8 k-points) and 52 min (120 atoms, 4 k-points) on 16 vCPUs (Intel Xeon).", "Together these used 103 vCPU-hours.", "These runs were for 3 cuts of its faces together."]}}